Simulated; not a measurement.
{"formula": "Mn2FeRh3", "space_group": "P4/mmm", "property": "optical response and colour of a metal", "method": {"name": "r²SCAN", "program": "dft", "known_error": "In our tests on 21 metals, its reflectance near 633 nm missed the measured one by 4 percentage points in the median, but by 19 to 28 in copper, TiN and AuAl₂, and in an earlier test by 38 in VN."}, "notes": ["The spectrum is that of independent particles, without local fields or spin–orbit coupling. The free electrons' damping isn't calculated, but taken as 0.1 eV. The transitions between bands are smeared by 0.1 eV, and their lifetimes, which would smooth peaks and dips, are left out.", "A reflectance is a flat surface's at normal incidence, and the colour is that of its mirror reflection in daylight. They and ε are means over polarisations. The film is free-standing and has that mean ε, and the sunlight is AM1.5G. The sphere is far smaller than the wavelength, and a value for a range is a mean over photon energy.", "These are the figures of the magnetic order that is given, and can change much with that order. The plasma energy and colour can be far off if the moments are false.", "The lowest plasmon is taken as the first energy at which ε₁ rises through zero with an ε₂ under 2, or under 5 if that zero is sharp.", "The remaining notes are on the crystal's structure and ground state.", "r²SCAN puts the magnetic metals Cr, Fe and Co too low in energy beside many of their compounds, so one that has been made can seem unstable, most of all where that element is among its competing phases.", "r²SCAN can give a metal moments that are too large, or that the real one lacks, and can choose the wrong order.", "r²SCAN's large moments on Mn made several metals' volumes over 5% too large in our tests."], "caution": "The crystal's structure or ground state is in some doubt; see the notes after the results.", "values": {"unscreened_plasma_energy_of_free_electrons_eV": 4.57, "least_unscreened_plasma_energy_over_polarisations_eV": 4.45, "polarisation_of_plasmon_and_onset": "none, as they are those of the mean ε", "lowest_plasmon_eV": null, "interband_onset_eV": null, "reflectance_percent": {"450 nm": 55, "550 nm": 59, "633 nm": 56, "650 nm": 56}, "permittivity_at_633_nm": {"ε1": 3.7, "ε2": 26}, "interband_ε2": {"0.5 eV": 69, "0.75 eV": 26, "1 eV": 18, "1.25 eV": 21, "1.5 eV": 27, "2 eV": 26, "3 eV": 16, "5 eV": 8.3}, "colour_CIELAB": {"L*": 81, "a*": -2, "b*": 2, "C*": 3}, "sunlight_absorbed_by_an_opaque_piece_percent": 41, "daylight_through_a_10_nm_film_percent": 17, "width_of_hyperbolic_range_eV": 0.0, "absorption_of_a_small_sphere_in_water_um2_per_um3": {"400 to 700 nm": 12, "700 to 1350 nm": 5.1}, "mean_interband_ε2_from_800_to_2500_nm": 27}, "structure": {"cell": {"a": 3.019, "c": 9.082}, "sites": [["Mn", "2g", 0, 0, 0.3341], ["Fe", "1a", 0, 0, 0], ["Rh", "1d", 0.5, 0.5, 0.5], ["Rh", "2h", 0.5, 0.5, 0.1601]], "relaxed_in": "r²SCAN", "starting_structure": "a guess, made by putting other elements into another crystal's structure, and relaxing or resizing it with learned potentials"}, "ground_state": {"method": "r²SCAN", "program": "dft", "energy_above_hull_meV_per_atom": 6, "magnetic_order": "ferromagnetic"}, "notes_on_the_results": {"notes": ["The free electrons' plasma energy is 4.57 eV (4.6 across c and 4.5 along c). The mean ε₁ first rises through zero at 1.08 eV, but with an ε₂ of 19 that is too damped to count as a plasmon. The mean ε has no plasmon up to 24 eV.", "Up to 8 eV, the mean ε₂ of the transitions between bands has a local peak of 29 at 1.7 eV. It is already over 1 at 0.3 eV, the lowest energy that is looked at, so no onset is given.", "At 633 nm, depending on the polarisation, it reflects 54% across c and 60% along c, a contrast of 7 points by the unrounded values.", "The absorption of a small sphere of it in water has no strong, clear peak between 0.5 and 5 eV, but rises to 62 μm² per μm³ by 5 eV. The sphere's plasmon needs ε₁ near −3.5 and a small ε₂.", "From 3.16 eV to 3.54 eV, ε₁ is negative for one polarisation and positive for another, and that is the widest of several such stretches. But to count as hyperbolic it has to be larger in size than ε₂ in both, and no such range is 0.05 eV wide. Within that stretch it comes nearest at 3.24 eV, where ε is −2.0 + 18i across c and 0.39 + 15i along c.", "The remaining notes are on the crystal's structure and ground state.", "The ground state leaves out spin–orbit coupling, which is strong on Rh, and can change or remove the moments, and with them the order and any gap."]}, "run_times": {"this_property": ["r²SCAN single point with independent-particle optics (6 atoms, 1,024 k-points, 114 bands, k·p interpolation between the k-points, spin-polarised): 3.0 min on 4 vCPUs (AMD EPYC)."]}}